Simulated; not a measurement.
{"material": "amorphous SiO₂/largely crystalline HfO₂ with an oxide layer of U", "family": "dipole layers between amorphous silica and largely crystalline hafnia", "design": {"dopant": "U", "codopant": null, "share": 50}, "added_cations_1e14_per_cm2": {"U": 7.26}, "method": "Learned potentials made this structure. NEP89 quenched the two films, and PET-MAD relaxed them, and then, with every mass set to 25 u, melted the middle of the stack at 5000 K, held it at 3200 K for 4.5 ps, cooled it to 1400 K in 9 ps and then to 100 K, and relaxed it. r²SCAN at 500 eV (PAW, Γ point, dipole correction) then relaxed it for up to 12 steps, towards 0.12 eV/Å. Atoms tagged 0 stayed where the potentials put them, and those tagged 2 moved as one body. The undoped stacks' and crystalline oxides' values were calculated beforehand in the DFT code, with the same PAW files. A threshold shift is the vacuum step of a blank, which is the same stack with a layer of HfO₂, less this stack's.", "check_against_measurements": "This method missed its check: for six elements, differences between mean shifts were 0.32 V off, where 0.25 was allowed and predicting no change gives 0.44. That supports a large change's direction, and not its size. The other quantities are unchecked. No measured shift was compared for U.", "limits": "There is no silicon channel, gate metal or fixed charge, and the layer was put at the interface by hand. The potentials have no explicit long-range electrostatics. PET-MAD's energies favour large dipoles more than r²SCAN's do, so it probably exaggerates differences between layers. The slab's free faces can set its gap. The melt's height is fixed by an assumed volume for each oxide, which the added thickness mostly repeats.", "note": "This is one small glass. Its step scatters from glass to glass by 0.6 to 1.2 V, depending on the layer, so only the mean of many is a prediction. A state's shares are as the DFT code divides it among the atoms, and another division would give other shares.", "zero_of_the_shifts": "The blank only adds HfO₂ to HfO₂, which should shift nothing, yet its vacuum step lies 0.26 ± 0.05 V from that of the stack with no layer, for an unknown cause. So the zero of these shifts is unsure by about that much, and those from the blank were mostly more negative than the measured ones.", "threshold_shift_of_all_cells_V": {"mean": -0.264, "standard_error": 0.067, "cells": 119, "mean_from_the_stack_with_no_layer": -0.005}, "left_out_of_the_mean_because": "the gap was under 0.2 eV", "r2SCAN": {"vacuum_step_hafnia_less_silica_eV": 0.256, "slab_gap_eV": 0.12, "highest_filled_state_shares": {"Si": 0.0, "O": 0.95, "Hf": 0.05, "U": 0.0}, "lowest_empty_state_shares": {"Si": 0.0, "O": 0.11, "Hf": 0.0, "U": 0.88}, "threshold_shift_V": -1.729, "largest_force_left_eV_per_angstrom": 0.071, "dopants": {"U": {"effective_coordination_number": 4.1, "oxygen_bond_angstrom": 2.002, "share_of_its_oxygens_on_Si": 0.21, "share_of_its_oxygens_on_Hf": 0.5}}, "Si_O_Si_bridges": 43, "oxygens_on_one_Si": 10, "O_O_bonds": 0}, "structure_from_the_learned_potentials": {"cell_angstrom": [10.5, 10.5, 30.0], "elements": "Si Si O O O O O Si O O Si O O O Si O O O Si O O Si Si O O O O Si O O O O Si O Si O Si O Si O O O O O Si O Si Si Si O O Si Si O O O O O O Si O O O O O Si O Si Si O Si O O O O Hf O Hf Hf Hf O O O O O O Hf Hf Hf O O O Hf Hf Hf O O O O O Hf O O O O Hf Hf O O Hf O Hf O O O Hf Hf O O O Hf Hf O O Hf O Hf Hf O Hf O Hf O O O O O O O O O O O O O O U O O O U O O O U O O U O O O U O O U O O O O O U U O O O O", "tags": "00011101010000001100100100011011000111101101111110000000010110110001011022212212211211211212211211212222111122221212121212111122212211111111222211111111111111111111111111111111", "positions_angstrom": [[7.484, 8.54, 5.983], [7.099, 0.85, 5.971], [1.597, 6.34, 5.64], [4.326, 3.827, 13.875], [4.587, 6.061, 11.482], [10.159, 2.822, 11.202], [4.735, 9.194, 8.649], [0.039, 10.208, 11.48], [6.748, 2.186, 5.105], [6.992, 3.541, 14.141], [2.865, 2.581, 6.108], [6.34, 3.605, 7.216], [8.898, 7.745, 6.03], [1.711, 3.65, 5.671], [1.023, 4.974, 6.282], [5.766, 0.5, 6.871], [2.633, 7.643, 12.195], [5.808, 3.789, 11.712], [5.43, 6.338, 5.746], [4.28, 2.982, 5.468], [3.87, 1.674, 10.396], [6.027, 9.98, 8.121], [9.657, 0.68, 7.802], [9.475, 4.673, 12.761], [5.428, 6.012, 7.362], [2.886, 7.628, 7.597], [1.308, 4.886, 7.884], [4.104, 7.121, 12.635], [1.692, 6.642, 9.93], [9.919, 5.189, 6.09], [6.82, 0.09, 9.427], [1.817, 1.822, 16.211], [6.574, 5.019, 7.998], [10.076, 2.051, 8.596], [5.82, 3.424, 5.675], [1.725, 3.007, 9.788], [5.718, 3.239, 13.218], [0.583, 2.854, 14.228], [1.792, 7.935, 10.874], [6.456, 7.503, 5.317], [6.863, 7.787, 18.543], [10.213, 5.149, 10.127], [7.07, 8.876, 7.531], [2.653, 2.024, 12.858], [5.209, 4.817, 10.638], [6.419, 5.052, 9.588], [0.027, 4.38, 11.545], [3.86, 1.338, 12.0], [8.164, 9.857, 10.019], [3.097, 2.569, 7.707], [2.08, 8.963, 5.511], [1.762, 10.338, 6.342], [2.645, 7.499, 5.993], [8.332, 1.097, 6.991], [2.472, 10.2, 7.785], [7.482, 9.965, 5.171], [10.321, 6.966, 8.041], [2.641, 8.976, 10.013], [4.007, 6.961, 5.303], [0.628, 5.888, 8.997], [0.897, 0.625, 10.459], [2.395, 1.121, 5.587], [9.293, 9.963, 8.82], [4.055, 4.16, 9.69], [0.201, 0.15, 6.671], [9.241, 6.435, 6.92], [7.943, 5.784, 7.611], [0.427, 2.104, 9.988], [3.154, 8.936, 8.519], [8.979, 0.076, 11.253], [3.242, 2.818, 9.329], [5.884, 4.93, 5.019], [5.527, 4.208, 22.965], [5.529, 7.708, 22.958], [8.054, 0.715, 23.159], [8.458, 0.327, 15.133], [8.052, 7.713, 23.156], [4.27, 0.708, 24.542], [0.137, 4.125, 20.785], [9.52, 4.21, 24.554], [2.8, 7.705, 23.149], [7.216, 7.013, 14.482], [5.334, 8.836, 15.534], [0.28, 0.721, 22.961], [8.865, 6.64, 16.592], [8.749, 3.943, 20.469], [4.272, 4.206, 24.548], [4.789, 4.324, 17.432], [7.02, 7.47, 16.634], [5.56, 2.46, 24.922], [0.881, 5.444, 14.515], [0.276, 4.208, 22.971], [9.52, 7.711, 24.543], [5.015, 0.461, 16.892], [3.356, 9.59, 19.406], [3.121, 2.454, 24.977], [0.998, 3.295, 19.032], [6.492, 0.647, 15.472], [0.312, 9.463, 24.905], [7.01, 2.258, 21.364], [1.689, 9.459, 23.438], [0.278, 7.707, 22.96], [2.804, 0.711, 23.152], [3.122, 9.456, 24.963], [3.727, 10.31, 12.551], [5.679, 0.872, 20.809], [6.374, 7.819, 20.446], [5.366, 0.146, 18.835], [8.371, 5.966, 24.976], [9.524, 0.712, 24.546], [5.531, 0.718, 22.963], [1.684, 2.458, 23.451], [0.49, 0.013, 13.006], [5.56, 9.459, 24.91], [7.482, 6.098, 11.93], [6.936, 5.961, 23.447], [3.637, 7.675, 16.031], [8.052, 4.212, 23.168], [7.42, 9.653, 13.513], [3.122, 5.961, 24.974], [2.93, 2.424, 19.867], [6.939, 9.463, 23.446], [4.484, 8.18, 20.119], [5.293, 8.229, 12.78], [5.41, 10.045, 13.9], [6.71, 5.964, 21.237], [4.269, 7.706, 24.537], [1.684, 5.956, 23.45], [8.373, 9.462, 24.974], [6.75, 4.09, 20.478], [0.311, 5.963, 24.922], [6.936, 2.462, 23.453], [6.746, 9.613, 21.254], [1.631, 2.706, 21.333], [9.004, 2.114, 16.068], [3.664, 0.584, 20.735], [1.194, 5.842, 21.323], [2.237, 0.927, 18.649], [3.908, 0.598, 15.063], [0.017, 10.462, 15.788], [8.372, 2.461, 24.981], [5.56, 5.96, 24.914], [0.312, 2.458, 24.924], [2.801, 4.207, 23.165], [8.193, 9.131, 16.27], [0.356, 8.621, 11.226], [2.392, 4.524, 14.107], [10.344, 5.665, 19.222], [1.741, 7.02, 16.406], [2.311, 9.078, 14.84], [7.638, 7.7, 12.725], [6.349, 4.526, 18.593], [5.082, 6.382, 16.714], [3.3, 4.201, 18.693], [0.457, 1.609, 17.479], [4.9, 2.778, 20.233], [9.693, 1.09, 18.613], [10.247, 8.15, 16.126], [7.772, 8.441, 10.687], [5.337, 1.634, 12.829], [0.302, 4.108, 16.746], [2.021, 0.418, 14.292], [4.856, 2.394, 17.03], [9.046, 7.787, 20.494], [0.35, 7.501, 20.241], [3.582, 9.278, 17.374], [1.54, 4.62, 12.122], [3.738, 6.548, 14.123], [2.123, 6.621, 18.879], [0.08, 8.439, 17.975], [9.198, 3.383, 14.378], [1.407, 5.23, 17.783], [8.762, 1.616, 13.6], [1.671, 8.978, 20.532], [9.834, 8.066, 14.302], [2.992, 4.627, 16.111]]}, "structure_after_r2SCAN": {"cell_angstrom": [10.5, 10.5, 30.0], "elements": "Si Si O O O O O Si O O Si O O O Si O O O Si O O Si Si O O O O Si O O O O Si O Si O Si O Si O O O O O Si O Si Si Si O O Si Si O O O O O O Si O O O O O Si O Si Si O Si O O O O Hf O Hf Hf Hf O O O O O O Hf Hf Hf O O O Hf Hf Hf O O O O O Hf O O O O Hf Hf O O Hf O Hf O O O Hf Hf O O O Hf Hf O O Hf O Hf Hf O Hf O Hf O O O O O O O O O O O O O O U O O O U O O O U O O U O O O U O O U O O O O O U U O O O O", "tags": "00011101010000001100100100011011000111101101111110000000010110110001011022212212211211211212211211212222111122221212121212111122212211111111222211111111111111111111111111111111", "positions_angstrom": [[7.484, 8.54, 5.983], [7.099, 0.85, 5.971], [1.597, 6.34, 5.64], [4.173, 3.804, 13.801], [4.473, 5.99, 11.44], [10.056, 2.798, 11.144], [4.735, 9.194, 8.649], [-0.051, 10.176, 11.432], [6.748, 2.186, 5.105], [6.816, 3.529, 14.146], [2.865, 2.581, 6.108], [6.34, 3.605, 7.216], [8.898, 7.745, 6.03], [1.711, 3.65, 5.671], [1.023, 4.974, 6.282], [5.766, 0.5, 6.871], [2.532, 7.611, 12.167], [5.758, 3.741, 11.688], [5.43, 6.338, 5.746], [4.28, 2.982, 5.468], [3.802, 1.641, 10.369], [6.027, 9.98, 8.121], [9.657, 0.68, 7.802], [9.264, 4.614, 12.687], [5.428, 6.012, 7.362], [2.886, 7.628, 7.597], [1.308, 4.886, 7.884], [3.988, 7.046, 12.579], [1.652, 6.607, 9.928], [9.919, 5.189, 6.09], [6.804, 0.098, 9.418], [1.588, 1.761, 16.032], [6.574, 5.019, 7.998], [10.076, 2.051, 8.596], [5.82, 3.424, 5.675], [1.7, 3.003, 9.799], [5.565, 3.201, 13.188], [0.336, 2.767, 14.065], [1.729, 7.92, 10.836], [6.456, 7.503, 5.317], [6.55, 7.693, 18.388], [10.113, 5.148, 10.078], [7.07, 8.876, 7.531], [2.491, 1.994, 12.8], [5.18, 4.782, 10.616], [6.399, 5.036, 9.584], [-0.153, 4.356, 11.492], [3.712, 1.301, 11.962], [8.127, 9.812, 9.972], [3.097, 2.569, 7.707], [2.08, 8.963, 5.511], [1.762, 10.338, 6.342], [2.645, 7.499, 5.993], [8.332, 1.097, 6.991], [2.472, 10.2, 7.785], [7.482, 9.965, 5.171], [10.321, 6.966, 8.041], [2.608, 8.954, 10.0], [4.007, 6.961, 5.303], [0.594, 5.867, 8.988], [0.847, 0.61, 10.464], [2.395, 1.121, 5.587], [9.284, 9.95, 8.803], [4.041, 4.128, 9.658], [0.201, 0.15, 6.671], [9.241, 6.435, 6.92], [7.943, 5.784, 7.611], [0.407, 2.093, 9.986], [3.154, 8.936, 8.519], [8.893, 0.034, 11.223], [3.21, 2.802, 9.317], [5.884, 4.93, 5.019], [5.232, 4.058, 22.759], [5.234, 7.559, 22.752], [7.759, 0.565, 22.953], [8.194, 0.252, 15.011], [7.756, 7.563, 22.95], [3.975, 0.558, 24.336], [-0.173, 3.968, 20.628], [9.225, 4.061, 24.348], [2.505, 7.555, 22.943], [6.961, 6.913, 14.338], [5.079, 8.754, 15.439], [-0.016, 0.571, 22.754], [8.599, 6.577, 16.462], [8.458, 3.817, 20.281], [3.976, 4.056, 24.341], [4.522, 4.204, 17.303], [6.732, 7.382, 16.506], [5.265, 2.31, 24.716], [0.665, 5.332, 14.414], [-0.019, 4.059, 22.765], [9.225, 7.562, 24.337], [4.762, 0.33, 16.81], [3.03, 9.424, 19.264], [2.826, 2.304, 24.77], [0.714, 3.18, 18.836], [6.261, 0.569, 15.4], [0.017, 9.313, 24.699], [6.744, 2.089, 21.146], [1.393, 9.309, 23.232], [-0.017, 7.557, 22.754], [2.509, 0.562, 22.945], [2.826, 9.306, 24.757], [3.564, 10.267, 12.467], [5.391, 0.725, 20.661], [6.047, 7.675, 20.309], [5.112, -0.003, 18.7], [8.075, 5.817, 24.769], [9.228, 0.562, 24.339], [5.236, 0.569, 22.757], [1.389, 2.309, 23.244], [0.303, -0.015, 12.976], [5.264, 9.31, 24.703], [7.289, 6.089, 11.854], [6.641, 5.811, 23.241], [3.37, 7.564, 15.924], [7.756, 4.062, 22.962], [7.217, 9.652, 13.41], [2.826, 5.811, 24.767], [2.655, 2.29, 19.692], [6.644, 9.313, 23.24], [4.16, 8.018, 19.926], [5.168, 8.171, 12.694], [5.208, 9.971, 13.814], [6.42, 5.822, 21.042], [3.974, 7.556, 24.331], [1.389, 5.806, 23.244], [8.078, 9.312, 24.768], [6.438, 3.937, 20.346], [0.015, 5.813, 24.715], [6.641, 2.312, 23.246], [6.447, 9.468, 21.056], [1.335, 2.561, 21.121], [8.73, 2.041, 15.958], [3.351, 0.451, 20.51], [0.893, 5.719, 21.112], [1.902, 0.806, 18.442], [3.684, 0.522, 14.968], [-0.236, 10.392, 15.691], [8.077, 2.311, 24.775], [5.265, 5.81, 24.708], [0.017, 2.308, 24.718], [2.505, 4.058, 22.959], [7.938, 9.053, 16.154], [0.291, 8.605, 11.166], [2.188, 4.428, 14.004], [10.054, 5.543, 19.043], [1.441, 6.955, 16.239], [2.096, 9.045, 14.693], [7.515, 7.669, 12.656], [6.068, 4.373, 18.444], [4.801, 6.281, 16.606], [2.989, 4.121, 18.518], [0.18, 1.554, 17.351], [4.592, 2.664, 20.082], [9.409, 0.999, 18.465], [9.98, 8.082, 16.04], [7.724, 8.381, 10.6], [5.174, 1.598, 12.811], [0.002, 3.957, 16.563], [1.802, 0.411, 14.276], [4.526, 2.26, 16.934], [8.678, 7.594, 20.316], [-0.007, 7.387, 20.199], [3.285, 9.176, 17.229], [1.372, 4.603, 12.063], [3.581, 6.466, 14.049], [1.819, 6.536, 18.703], [-0.212, 8.338, 17.895], [8.998, 3.362, 14.354], [1.1, 5.135, 17.657], [8.53, 1.645, 13.518], [1.379, 8.823, 20.405], [9.565, 8.014, 14.185], [2.712, 4.577, 15.971]]}, "run_times": ["melt and quench of 2 cells with the learned potential PET-MAD, 64 runs (176 atoms): 2,322 to 5,152 s each on 4 vCPUs (AMD EPYC, Intel Xeon).", "r²SCAN relaxation, 127 runs (176 atoms): 468 to 9,899 s each on 16 vCPUs (AMD EPYC, Intel Xeon).", "HSE06 single point, 4 runs (176 atoms): 691 to 1,403 s each on 16 vCPUs (AMD EPYC, Intel Xeon)."]}